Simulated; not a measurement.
{"formula": "Ca2Hf7O16", "space_group": "R-3", "property": "point defect", "of": {"defect": "Li on Ca's site"}, "method": {"name": "HSE06 supercell at one k-point, with the atoms held where r²SCAN left them after a search in PBEsol, and corrected for its size", "program": "VASP 6.6.1, with our DFT code for the band gap and the permittivities, and pydefect 0.10.1 for the correction"}, "notes": ["Charges from +3 to −1 were calculated, in a supercell of 75 atoms whose images lie 9.5 Å apart. There, at one mean-value k-point, away from Γ, VASP relaxed 20 defect structures with PBEsol, and then, with r²SCAN, the best at each charge that the defect held. A relaxation stops, often at its first step in the second functional, once it is predicted to gain under 4 meV more in the first or 8 meV in the second, and that gain is counted. One that runs out of steps may have up to 50 meV left. The size correction (after Kumagai and Oba) uses a static permittivity of 18.3 to 18.9 by axis.", "This Li has no valence electron left to give once the defect's charge is −1, so at +1 the further holes are on the host's atoms. Only the nearest neighbours are listed, so longer bonds may be left out.", "The remaining notes are on the crystal's structure and ground state.", "The gap in r²SCAN is typically 20 to 30% too narrow, by our tests."], "caution": "Some of these results are doubtful; see the notes after them.", "values": {"host_band_gap_eV": 5.98, "stable_charges": [2, 1, -1], "transition_levels": [{"charges": "+2/+1", "above_valence_band_eV": 0.9, "below_conduction_band_eV": 5.07}, {"charges": "+1/-1", "above_valence_band_eV": 1.21, "below_conduction_band_eV": 4.76}]}, "structure": {"cell": {"a": 6.327, "c": 26.355}, "sites": [["Ca", "6c", 0, 0, 0.3333], ["Hf", "3a", 0, 0, 0], ["Hf", "18f", 0.0016, 0.3725, 0.8859], ["O", "6c", 0, 0, 0.238], ["O", "6c", 0, 0, 0.4263], ["O", "18f", 0.0076, 0.2882, 0.9596], ["O", "18f", 0.0135, 0.2876, 0.1361]], "relaxed_in": "r²SCAN", "starting_structure": "a calculated one from the Materials Project"}, "ground_state": {"method": "r²SCAN", "program": "our DFT code", "energy_above_hull_meV_per_atom": 3, "magnetic_order": "none"}, "notes_on_the_results": {"notes": ["VASP then ran HSE06 on five of the defect's structures and on the perfect cell, with the atoms held. Those are the states that were stable in r²SCAN or might become so, and the hybrid hasn't tested any other charge. The valence-band top is the perfect cell's highest level, moved by r²SCAN's step from its k-point to the true top, and the gap of 6.0 eV is HSE06's by our DFT code. These values leave out spin–orbit coupling, which hardly changes the ground state's gap.", "As the Fermi level rises through the gap, the defect's charge goes from +2 to +1, then −1. (+2/+1) lies 0.90 eV above the valence-band top and 5.07 eV below the conduction-band bottom. (+1/−1) lies 1.21 eV above the valence-band top and 4.76 eV below the conduction-band bottom. It takes more than one electron at once (negative U), and there the charge 0 lies 0.51 eV higher.", "Counting from the valence-band top, the study from r²SCAN's energies, in the same gap, has (+2/+1) at 0.84 eV; (+1/−1) at 1.08 eV.", "At a charge of −1, it has 4 O at 2.09 to 2.46 Å, where Ca had 8 O at 2.45 to 2.55 Å (of which 4 O are now 2.95 to 3.25 Å away), and lies 0.7 Å off the site. At a charge of +1, it has 4 O at 2.00 to 2.39 Å, where Ca had 8 O at 2.45 to 2.55 Å (of which 4 O are now 2.76 to 3.13 Å away), and lies 0.5 Å off the site, and one O atom has moved 1.8 Å off its site, and two O have formed a bond of 1.51 Å. At a charge of +2, with one unpaired electron and 91% of the atoms' spin on two O, it has 6 O at 2.01 to 2.75 Å, where Ca had 8 O at 2.45 to 2.55 Å (of which 2 O are now 3.02 Å away), and lies 0.6 Å off the site, and one O atom has moved 1.7 Å off its site, and two O have formed a bond of 1.36 Å.", "At a charge of +2, HSE06 leaves a force of 1.7 eV/Å, net of any in the perfect cell, on an atom, so that state might gain up to some tenths of an eV by relaxing.", "HSE06 often makes so wide a gap too narrow, by a few tenths of an eV or, in the widest, by over 2 eV, so levels may lie further from one edge or both than is given, and one just inside the true gap may be missed."], "on_the_method": {"known_error": "Only two deep acceptors' levels were checked, which were 0.06 and 0.13 eV deeper than measured."}}, "run_times": {"this_property": ["Our DFT code, r²SCAN single point (25 atoms, 32 k-points): 12 s on 4 vCPUs (Intel Xeon 6975P-C).", "Our DFT code, HSE06 single point with band energies (25 atoms, 25 k-points, bands at 2 k-points): 86 s on 16 vCPUs (AMD EPYC).", "Our DFT code, r²SCAN single point with band energies (25 atoms, 81 k-points, bands at 4 k-points): 24 s on 4 vCPUs (Intel Xeon 6975P-C).", "Our DFT code, r²SCAN DFPT Γ-point phonons, permittivity and Born charges with their ground state (25 atoms, 32 k-points, further k-points of its own for the field's response): 3.0 min on 4 vCPUs (AMD EPYC 9R45).", "pydefect, finite-size charge corrections, 35 runs: 2 to 4 s each on 4 vCPUs (AMD EPYC), summing to 87 s.", "Its runs, timed or not, include those on the perfect crystal, and the semilocal search for the defect's structures."]}}